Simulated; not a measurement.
{"material": "amorphous Al₅₉Si₃₃La₈ oxide", "family": "silicate glasses and oxynitrides", "design": {"base": "Al", "second": "La", "second_percent": 8, "third": "Si", "third_percent": 33, "fourth": null, "fourth_percent": 0, "nitrogen": 0}, "nominal_atomic_percent": {"Al": 22.14, "La": 3.0, "O": 62.48, "Si": 12.38}, "method": "One cell of this glass, which learned potentials quenched from the melt and DFT then relaxed. One cell's values scatter about the glass's. Springs kept the hot anions from pairing. So fast a quench leaves more disorder than a real glass has, and the composition may really crystallise or unmix. VASP then calculated the cells in r²SCAN+rVV10 at one k-point, without spin. A cell counts as relaxed if no force is over 0.15 eV/Å. A learned potential proposes how the ions follow a strain or a field, and directions in which it slides are pinned. That can leave one cell's modulus a fifth too high. The moduli are Voigt's averages, an upper bound. Neighbours are counted within 1.32 times the cation's usual distance to its three nearest anions, and their means are over the cations. The mean bond length averages each kind of bond's median. The formation energy is from the elements' crystals and molecules, whose runs had their own cutoff and k-meshes, with no correction. The electrons' responses are plain r²SCAN's. The spectrum is of independent electrons on a finer mesh, with the empty bands raised by HSE06's shift. Tauc's line is fitted where α is 30,000 to 200,000 per cm, and no gap is given where it ends well below the cells' lowest transitions. The index is at 633 nm, from ε∞ in a finite field, with that spectrum's dispersion.", "check_against_measurements": {"summary": "Against measurements on dense films and bulk glasses of oxides and oxynitrides, this method's mean error, and its root-mean-square error in a change, were: density 1% low and 5% (45 cases); Young's modulus 18% low and 21% (29 cases); index 1% high and 3% (34 cases); dielectric constant κ 3% low and 37% (76 cases); Tauc gap 13% low and 23% (31 cases, and 1 with no value). Over amorphous materials of all sorts, they were 1% high and 2% for 50 bond lengths, and 1% high and 13% for 53 coordination numbers. No formation energy or thermal conductivity was compared.", "properties": {"density": {"bar": "met", "least_change_taken_as_resolved": "12%"}, "Young's modulus": {"bar": "missed, with an error in a change of 21% (23% among films), against a bar of 11% and 64% for predicting no change", "least_change_taken_as_resolved": "26%"}, "refractive index": {"bar": "missed, with an error in a change of 4.1% among films, against a bar of 3.5% and 19% for predicting no change", "least_change_taken_as_resolved": "7%"}, "dielectric constant κ": {"bar": "missed, with an error in a change of 37% (45% among films), against a bar of 15% and 90% for predicting no change", "least_change_taken_as_resolved": "45%"}, "Tauc gap": {"bar": "missed, with an error in a change of 23%, against a bar of 9% and 39% for predicting no change", "least_change_taken_as_resolved": "26%"}, "mean bond length": {"bar": "missed, with an error in a change of 2.7% among films, against a bar of 2% and 22% for predicting no change", "least_change_taken_as_resolved": "4%"}, "mean coordination number": {"bar": "missed, with an error in a change of 13% (15% among films), against a bar of 10% and 69% for predicting no change", "least_change_taken_as_resolved": "17%"}}}, "atoms_in_the_cell": {"Al": 23, "La": 3, "O": 65, "Si": 13}, "density_g_per_cm3": 3.038, "youngs_modulus_gpa": 105.191, "mean_coordination": 4.41, "mean_bond_length_angstrom": 1.82, "formation_energy_ev_per_atom": -3.156, "bulk_modulus_gpa": 68.938, "shear_modulus_gpa": 42.222, "failures": [], "structure_from_the_learned_potential": {"cubic_cell_side_angstrom": 11.023, "positions_angstrom": {"Al": [[7.074, 4.075, 6.871], [2.188, 7.652, 10.563], [9.171, 2.895, 3.412], [0.736, 7.15, 2.344], [6.701, 10.921, 3.998], [9.177, 2.531, 8.674], [5.897, 2.691, 4.178], [10.485, 3.051, 6.077], [6.702, 1.29, 6.83], [5.441, 1.291, 1.477], [7.073, 3.939, 1.836], [10.753, 0.589, 10.748], [0.582, 0.743, 7.518], [5.817, 5.609, 3.85], [10.102, 8.099, 4.75], [9.345, 0.166, 4.948], [1.977, 2.052, 1.789], [1.849, 9.915, 9.141], [3.938, 0.74, 7.335], [9.537, 3.182, 0.234], [3.908, 10.116, 4.769], [4.163, 3.72, 1.936], [6.287, 9.815, 8.364]], "La": [[8.544, 6.75, 1.535], [0.947, 9.995, 2.183], [5.803, 6.789, 8.67]], "O": [[2.2, 3.851, 1.726], [9.79, 10.654, 0.929], [2.974, 9.384, 10.427], [5.872, 8.444, 7.405], [6.202, 2.717, 5.88], [1.245, 1.327, 5.96], [5.417, 9.663, 3.777], [4.644, 0.123, 0.441], [9.119, 4.058, 9.587], [10.638, 2.315, 7.713], [9.24, 6.695, 5.227], [1.114, 8.029, 0.852], [6.835, 5.552, 2.439], [8.983, 4.107, 6.219], [9.515, 1.708, 10.209], [7.423, 3.007, 3.326], [0.667, 8.251, 5.427], [5.627, 0.387, 7.977], [2.807, 4.817, 7.426], [7.775, 5.496, 7.927], [4.874, 4.064, 3.614], [7.021, 5.219, 5.185], [2.039, 7.807, 3.277], [0.751, 4.143, 5.798], [0.168, 5.628, 1.807], [8.011, 10.047, 8.072], [8.389, 10.985, 3.272], [0.213, 3.511, 0.223], [9.436, 2.0, 1.862], [5.676, 1.158, 3.336], [7.696, 6.393, 10.312], [5.641, 9.202, 9.927], [3.733, 2.382, 7.789], [1.179, 0.876, 0.71], [10.341, 8.025, 2.967], [7.488, 0.361, 5.535], [2.331, 6.199, 5.306], [4.457, 0.389, 5.733], [4.244, 5.253, 1.059], [8.541, 4.309, 1.038], [7.674, 2.437, 7.815], [5.424, 4.544, 7.562], [3.733, 6.899, 10.049], [9.42, 4.604, 3.718], [10.074, 8.437, 7.706], [0.394, 10.933, 9.256], [7.173, 0.699, 1.106], [10.13, 10.982, 6.816], [2.419, 10.934, 7.859], [1.888, 5.614, 10.841], [2.464, 10.787, 3.945], [3.301, 8.675, 5.488], [1.213, 8.163, 9.102], [5.026, 7.114, 3.6], [9.023, 9.343, 5.474], [3.965, 4.246, 9.652], [10.079, 6.465, 9.354], [10.961, 10.794, 4.186], [9.721, 1.984, 4.832], [5.742, 3.064, 1.168], [1.154, 1.862, 3.303], [0.672, 6.246, 7.373], [3.709, 1.984, 1.9], [4.589, 8.67, 1.388], [7.086, 8.324, 2.256]], "Si": [[5.551, 8.343, 2.706], [8.66, 5.605, 9.278], [2.122, 7.767, 4.922], [1.247, 0.762, 4.467], [8.621, 0.515, 1.713], [9.216, 9.655, 7.107], [8.712, 5.228, 5.034], [1.057, 4.656, 0.905], [3.559, 5.405, 10.675], [1.622, 5.299, 6.442], [4.0, 3.915, 8.027], [4.576, 9.63, 0.046], [11.01, 7.305, 8.326]]}}, "structure_relaxed_by_dft": {"cubic_cell_side_angstrom": 11.011, "positions_angstrom": {"Al": [[7.069, 4.058, 6.866], [2.186, 7.632, 10.547], [9.164, 2.902, 3.406], [0.736, 7.135, 2.345], [6.691, 10.9, 3.992], [9.161, 2.517, 8.669], [5.895, 2.683, 4.17], [10.481, 3.033, 6.07], [6.69, 1.285, 6.821], [5.435, 1.296, 1.465], [7.065, 3.951, 1.834], [10.739, 0.575, 10.732], [0.586, 0.739, 7.507], [5.808, 5.607, 3.859], [10.085, 8.089, 4.747], [9.328, 0.166, 4.94], [1.98, 2.05, 1.777], [1.852, 9.896, 9.123], [3.932, 0.735, 7.327], [9.527, 3.175, 0.235], [3.895, 10.128, 4.755], [4.157, 3.72, 1.935], [6.298, 9.813, 8.372]], "La": [[8.519, 6.773, 1.515], [0.95, 9.974, 2.176], [5.797, 6.783, 8.626]], "O": [[2.211, 3.851, 1.708], [9.774, 10.635, 0.927], [2.981, 9.364, 10.405], [5.903, 8.456, 7.383], [6.2, 2.712, 5.871], [1.227, 1.339, 5.945], [5.389, 9.662, 3.768], [4.646, 0.119, 0.436], [9.111, 4.043, 9.578], [10.62, 2.302, 7.709], [9.234, 6.69, 5.253], [1.113, 8.015, 0.852], [6.826, 5.561, 2.445], [8.973, 4.086, 6.216], [9.504, 1.698, 10.202], [7.418, 3.016, 3.32], [0.662, 8.251, 5.418], [5.615, 0.38, 7.964], [2.799, 4.799, 7.433], [7.771, 5.485, 7.912], [4.875, 4.058, 3.612], [7.015, 5.215, 5.186], [2.043, 7.788, 3.273], [0.746, 4.14, 5.784], [0.172, 5.616, 1.809], [8.017, 10.064, 8.08], [8.374, 10.968, 3.264], [0.217, 3.506, 0.211], [9.426, 1.997, 1.859], [5.687, 1.156, 3.317], [7.678, 6.378, 10.297], [5.654, 9.179, 9.924], [3.726, 2.366, 7.8], [1.178, 0.864, 0.709], [10.327, 8.007, 2.964], [7.48, 0.359, 5.527], [2.338, 6.202, 5.323], [4.445, 0.413, 5.716], [4.244, 5.262, 1.074], [8.538, 4.309, 1.041], [7.659, 2.426, 7.814], [5.421, 4.527, 7.561], [3.741, 6.89, 10.034], [9.422, 4.606, 3.722], [10.046, 8.414, 7.706], [0.395, 10.909, 9.243], [7.166, 0.707, 1.086], [10.131, 10.96, 6.796], [2.413, 10.914, 7.835], [1.891, 5.618, 10.824], [2.455, 10.792, 3.923], [3.287, 8.693, 5.483], [1.215, 8.149, 9.088], [5.011, 7.111, 3.615], [9.007, 9.333, 5.465], [3.961, 4.229, 9.658], [10.069, 6.448, 9.363], [10.94, 10.789, 4.166], [9.704, 1.981, 4.824], [5.737, 3.072, 1.17], [1.147, 1.892, 3.29], [0.663, 6.231, 7.368], [3.708, 1.979, 1.899], [4.566, 8.652, 1.39], [7.067, 8.338, 2.265]], "Si": [[5.528, 8.337, 2.713], [8.651, 5.589, 9.268], [2.12, 7.765, 4.921], [1.232, 0.782, 4.447], [8.608, 0.513, 1.708], [9.206, 9.642, 7.101], [8.708, 5.222, 5.041], [1.058, 4.651, 0.896], [3.568, 5.4, 10.671], [1.62, 5.287, 6.444], [3.996, 3.9, 8.033], [4.572, 9.609, 0.045], [10.994, 7.29, 8.325]]}}, "run_times": ["melt and quench on the learned potential PET-MAD-S 1.6 (with VASP's single points, to correct its pressure), 6 runs (96 to 104 atoms): 5,811 to 6,595 s each on 4 vCPUs (AMD EPYC).", "r²SCAN+rVV10 relaxation in VASP, 6 runs (96 to 104 atoms): 240 to 811 s each on 16 vCPUs (AMD EPYC, Intel Xeon).", "r²SCAN response to a field in VASP, 4 runs (96 to 104 atoms): 890 to 1,945 s each on 16 vCPUs (AMD EPYC, Intel Xeon).", "r²SCAN+rVV10 force constants in VASP, 4 runs (96 to 104 atoms): 564 to 722 s each on 16 vCPUs (AMD EPYC).", "r²SCAN+rVV10 elastic constants in VASP, 6 runs (96 to 104 atoms): 744 to 1,269 s each on 16 vCPUs (AMD EPYC).", "HSE06 levels in VASP, 4 runs (96 to 104 atoms): 158 to 238 s each on 16 vCPUs (AMD EPYC).", "r²SCAN optical spectrum in VASP, 4 runs (96 to 104 atoms): 494 to 824 s each on 16 vCPUs (AMD EPYC, Intel Xeon)."]}